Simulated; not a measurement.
{"formula": "LuNi2B2C", "space_group": "I4/mmm", "property": "relaxed structure and ground state", "method": {"name": "PBEsol", "program": "dft", "in_general": "The crystal is relaxed with density functional theory in a plane-wave PAW code, using PBEsol, a GGA functional, with spin. DFT starts from a learned potential's guess (PET-MAD or PET-OMat) where that lies near the starting structure, and from the starting structure too where the guess goes far. A few collinear magnetic orders are tried wherever a moment survives, and the relaxation keeps the starting symmetry unless such an order lowers it. All this is at 0 K, for perfectly ordered crystals, without zero-point energy, spin–orbit coupling, a Hubbard U or long-range dispersion forces."}, "structure": {"cell": {"a": 3.426, "c": 10.475}, "sites": [["Lu", "2a", 0, 0, 0], ["Ni", "4d", 0, 0.5, 0.25], ["B", "4e", 0, 0, 0.3578], ["C", "2b", 0, 0, 0.5]], "relaxed_in": "PBEsol", "starting_structure": "a calculated one from the Materials Project", "before_relaxation": {"space_group": "I4/mmm", "cell": {"a": 3.466, "c": 10.546}, "sites": [["Lu", "2a", 0, 0, 0], ["Ni", "4d", 0, 0.5, 0.25], ["B", "4e", 0, 0, 0.359], ["C", "2b", 0, 0, 0.5]]}}, "values": {"volume_Å3_per_atom": 10.25, "density_g_per_cm3": 8.8, "formation_energy_eV_per_atom": -0.538, "band_gap_eV": 0.0, "magnetic_order": "none"}, "notes_on_the_results": {"notes": ["Relaxed LuNi₂B₂C: space group I4/mmm, 6 atoms in the primitive cell, 10.25 Å³ per atom, 8.80 g/cm³", "Neighbours: Lu has 4 C at 2.42 Å, 8 B at 2.84 Å, 8 Ni at 3.13 Å and 4 Lu at 3.43 Å. Ni has 4 B at 2.05 Å, 4 Ni at 2.42 Å and 4 Lu at 3.13 Å [NiB₄ tetrahedron]. B has 1 C at 1.49 Å, 4 Ni at 2.05 Å and 4 Lu at 2.84 Å. C has 2 B at 1.49 Å (180° apart) and 4 Lu at 2.42 Å.", "Formation energy: −0.538 eV per atom, from hcp Lu (space group P6_3/mmc), ferromagnetic fcc Ni (space group Fm-3m), α-rhombohedral B (space group R-3m) and graphite (space group P6_3/mmc).", "Magnetism: no moments. No lower state came from starting with parallel or opposed spins.", "Band gap (PBEsol): none, so it is a metal. The density of states at the Fermi level, averaged over about 0.1 eV, is 0.55 per eV per atom."]}, "run_times": {"this_calculation": ["PBEsol single point, 11 runs: from 4 s (6 atoms, 512 k-points, light settings) to 19 s (12 atoms, 256 k-points, spin-polarised, light settings) on 4 vCPUs, summing to 2.4 min.", "PBEsol relaxation (6 atoms, 800 k-points, 6 steps): 26 s on 4 vCPUs (AMD EPYC).", "PBEsol single point with band energies (6 atoms, 800 k-points, bands at 278 k-points): 12 s on 4 vCPUs (Intel Xeon).", "Together these used 12 vCPU-minutes."]}}